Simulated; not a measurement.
{"formula": "LaHfZn2", "space_group": "P4/mmm", "property": "Bader charges", "method": {"name": "r²SCAN, with Bader's analysis of the density", "program": "our DFT code", "known_error": "In our tests on over 100 crystals, our DFT code's and VASP's mean charges of an element differed by 0.01 e in the median, and by about 0.3 e at most, in perchlorates, where our DFT code's match a calculation with all the electrons."}, "notes": ["A Bader charge is not an oxidation state: in a salt it's usually smaller, and in an alloy it also counts how the atoms share the space.", "Our own script averages the atoms' charges, and gives any maximum of the density on a bond between two like atoms of a non-metal or metalloid to those atoms.", "Electrons between the atoms, as in an electride, count as an atom's unless the density has a maximum there.", "The values leave out spin–orbit coupling."], "values": {"mean_charges_e": {"La": 1.02, "Hf": 1.14, "Zn": -1.08}, "mean_basin_volumes_Å3": {"La": 24.6, "Hf": 17.4, "Zn": 21.9}}, "structure": {"cell": {"a": 3.435, "c": 7.284}, "sites": [["La", "1a", 0, 0, 0], ["Hf", "1b", 0, 0, 0.5], ["Zn", "2h", 0.5, 0.5, 0.3004]], "relaxed_in": "r²SCAN", "starting_structure": "a calculated one from the Alexandria database"}, "ground_state": {"method": "r²SCAN", "program": "our DFT code", "energy_above_hull_meV_per_atom": 86, "magnetic_order": "none"}, "run_times": {"this_property": ["Our DFT code, r²SCAN single point with Bader charges (4 atoms, 2,352 k-points): 40 s on 4 vCPUs (Intel Xeon)."]}}